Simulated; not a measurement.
{"property": "charge levels of a point defect", "host": "bulk 2H-WS₂", "formula": "WS2", "space_group": "P6_3/mmc", "defect": "a vacancy of W", "symbol": "v_W", "method": "The defects' values and the gaps are calculated by DFT, and not measured. The main ones are the hybrid HSE06's, with r²SCAN's beside them where those were obtained. The program is the DFT code, a plane-wave PAW code, at 420 eV, with one mean-value k-point in each supercell. In every functional the cell is held at the measured lattice, and the host's sites and the distances between them are r²SCAN's. At each charge r²SCAN relaxed many starts in the small cell (sites, bonds made or broken, spins and random moves), and the best of those in the main cell. HSE06 then relaxed the best few at the charges that might be stable, with further starts where a carrier might settle on one atom. Charged cells have Kumagai and Oba's correction (Phys. Rev. B 89, 195205), by our own code, with the static permittivity. Band edges are the perfect crystal's in the same functional, a hybrid's from a coarse mesh plus r²SCAN's change to a fine one, and they aren't shifted to the measured gap. As a check of the size, r²SCAN's lowest structures were relaxed again in the large cell. There is no spin–orbit coupling, dispersion term or vibrational energy. Each run's spin is collinear and fixed. Open shells with no net spin were tried only on dangling bonds in a covalent crystal, or where some moments had turned over by themselves. Holes on separate anions were mostly tried only with parallel spins, so their net spin is undecided.", "known_error": "Against 60 measured levels of pairs, most of them in Si and none a deep one in an oxide, this method's HSE06 missed by 0.09 eV on average and by at most 0.42, so close levels or spins may be in the wrong order, and 14 of the 60 came out metastable or at or beyond a band's edge. Against 18 measured binding energies HSE06 missed by 0.21 eV on average and by at most 0.74, nearly always binding too strongly. Other functionals' values weren't checked against measurements. Levels in wide-gap oxides and nitrides are probably less sure, since they move with the share of exact exchange. The large cell moved about 95% of r²SCAN's levels and bindings by 0.09 eV or less, though it tends to move a layered host's further. Searching 61 defects again, with three times the random moves, found a lower state in HSE06 for 5 of them, by 0.2 to 0.5 eV, and at 7 of 183 stable charges.", "definitions": "Each charge has the lowest sites, shape and spin that were found for it, so a level may join states on unlike sites. Levels are thermodynamic. Stable charges, structures and unlabelled values are HSE06's. A level at or just beyond an edge is of a localised state, and may lie inside the real gap, above all where HSE06's is too narrow. Another functional's values are for the same charges, from its own valence band, and may lie outside its own gap. They're left out where no such state was obtained in it, or its lowest isn't counted. A state isn't counted if a carrier has over 30% of its weight spread on the far half of the atoms, so shallow, hydrogen-like levels are missing, and such a donor or acceptor shows as charged across the gap. Nor is one in which the host breaks down at an extreme charge, by joining its anions with more holes than the parts bring or by further atoms leaving their sites, though most that have a milder charge's shape do count, as do most pairs with v_O at +2. Such states weren't searched in full. A state's energy is its cell's less the perfect cell's, with its electrons exchanged at the valence band's top and no reservoir for its atoms. Its nearest atoms are in Å from its middle. An atom's moment is the spin in its share of the cell, which can be a neighbour's dangling bond's. A small v is a vacancy.", "notes_with_values_in_HSE06_unless_they_name_another_method": ["Some of these results are doubtful; see the notes after them."], "band_gap_eV": {"HSE06": 1.51, "r2SCAN": 1.09}, "stable_charges_in_HSE06": [0, -1, -2, -3], "charge_transition_levels": [{"transition": "(0/-1)", "above_valence_band_eV": {"HSE06": 0.25, "r2SCAN": 0.1, "r2SCAN_in_the_large_cell": 0.11}, "below_conduction_band_in_HSE06_eV": 1.26}, {"transition": "(-1/-2)", "above_valence_band_eV": {"HSE06": 0.81, "r2SCAN": 0.62, "r2SCAN_in_the_large_cell": 0.57}, "below_conduction_band_in_HSE06_eV": 0.7}, {"transition": "(-2/-3)", "above_valence_band_eV": {"HSE06": 1.44, "r2SCAN": 1.19, "r2SCAN_in_the_large_cell": 1.1}, "below_conduction_band_in_HSE06_eV": 0.07}], "states": [{"method": "HSE06", "charge": 0, "stable_for_fermi_levels_eV": [0.0, 0.25], "net_spin_μB": 0, "structure": "A 6-fold site of W is empty.", "energy_eV": {"HSE06": 10393.226}, "of_which_Kumagai_Oba_correction_eV": 0, "nearest_atoms": ["S -1.63 0.92 1.54", "S -0.01 -1.88 -1.54", "S -1.62 0.96 -1.57", "S 1.66 0.93 -1.55", "S 0.02 -1.89 1.57", "S 1.64 0.97 1.55", "W -1.63 2.71 -0.03", "W -1.52 -2.77 -0.01", "W -3.16 0.07 0.01", "W 1.53 -2.77 0.03", "W 3.18 0.07 -0.01", "W 1.65 2.72 0.01"], "next_state_found": {"method": "HSE06", "higher_by_eV": {"HSE06": 0.24}, "net_spin_μB": 2, "structure": "A 6-fold site of W is empty. Its largest moments, in μB, are 0.42 on S, 0.42 on S, 0.29 on W, 0.27 on W, 0.13 on S and 0.12 on S."}}, {"method": "HSE06", "charge": -1, "stable_for_fermi_levels_eV": [0.25, 0.81], "net_spin_μB": 1, "structure": "A 6-fold site of W is empty. Its largest moments, in μB, are 0.28 on W, 0.26 on W, 0.14 on W and 0.12 on W.", "energy_eV": {"HSE06": 10393.478}, "of_which_Kumagai_Oba_correction_eV": 0.383, "nearest_atoms": ["S -1.61 0.93 -1.54", "S -1.61 0.93 1.54", "S 1.63 0.94 1.54", "S 1.64 0.95 -1.55", "S 0.01 -1.93 -1.56", "S 0.00 -1.94 1.57", "W -3.14 0.09 0.00", "W -1.59 2.72 0.00", "W 3.16 0.10 0.00", "W -1.52 -2.79 0.01", "W 1.62 2.74 0.00", "W 1.53 -2.79 0.00"], "next_state_found": {"method": "HSE06", "higher_by_eV": {"HSE06": 0.24}, "net_spin_μB": 3, "structure": "A 6-fold site of W is empty. Its largest moments, in μB, are 0.50 on S, 0.49 on S, 0.32 on W, 0.32 on W, 0.26 on W and 0.24 on W."}}, {"method": "HSE06", "charge": -2, "stable_for_fermi_levels_eV": [0.81, 1.44], "net_spin_μB": 2, "structure": "A 6-fold site of W is empty. Its largest moments, in μB, are 0.25 on W, 0.25 on W, 0.25 on W, 0.24 on W, 0.24 on W and 0.23 on W.", "energy_eV": {"HSE06": 10394.291}, "of_which_Kumagai_Oba_correction_eV": 1.063, "nearest_atoms": ["S -1.62 0.94 1.53", "S 0.01 -1.88 -1.53", "S -1.62 0.94 -1.54", "S 0.01 -1.89 1.54", "S 1.66 0.96 1.54", "S 1.66 0.96 -1.54", "W -3.16 0.06 0.00", "W -1.62 2.71 0.00", "W -1.52 -2.78 0.00", "W 1.54 -2.78 0.00", "W 3.19 0.07 0.00", "W 1.66 2.73 0.00"], "next_state_found": {"method": "HSE06", "higher_by_eV": {"HSE06": 0.06}, "net_spin_μB": 0, "structure": "A 6-fold site of W is empty."}}, {"method": "HSE06", "charge": -3, "stable_for_fermi_levels_eV": [1.44, 1.51], "net_spin_μB": 1, "structure": "A 6-fold site of W is empty. Its largest moments, in μB, are 0.32 on W, 0.27 on W and 0.11 on W.", "energy_eV": {"HSE06": 10395.729}, "of_which_Kumagai_Oba_correction_eV": 2.033, "nearest_atoms": ["S 0.00 -1.85 -1.51", "S 0.00 -1.86 1.53", "S 1.64 0.95 -1.52", "S 1.64 0.95 1.52", "S -1.66 0.96 1.53", "S -1.67 0.97 -1.55", "W 1.57 -2.73 0.00", "W -1.51 -2.77 0.00", "W 1.68 2.70 0.00", "W 3.18 0.01 0.00", "W -1.67 2.72 0.00", "W -3.19 0.06 0.00"], "next_state_found": {"method": "HSE06", "higher_by_eV": {"HSE06": 0.21}, "net_spin_μB": 3, "structure": "A 6-fold site of W is empty. Its largest moments, in μB, are 0.34 on W, 0.34 on W, 0.34 on W, 0.34 on W, 0.34 on W and 0.33 on W."}}, {"method": "HSE06", "charge": -4, "stable_for_fermi_levels_eV": null, "net_spin_μB": 0, "structure": "A 6-fold site of W is empty.", "energy_eV": {"HSE06": 10397.699}, "of_which_Kumagai_Oba_correction_eV": 3.273}], "search": {"charges_tried": [-6, -5, -4, -3, -2, -1, 0, 1, 2], "r2SCAN_relaxations_in_the_small_cell": 396, "r2SCAN_relaxations_in_the_main_cell": 28, "HSE06_relaxations": 14}, "host_crystal": {"lattice": "measured (Schutte et al., Journal of Solid State Chemistry, 1987, doi:10.1016/0022-4596(87)90057-0), with the atoms relaxed in r²SCAN", "primitive_cell_Å": ["3.1530 0.0000 0.0000", "-1.5765 2.7306 0.0000", "0.0000 0.0000 12.3230"], "atoms_Å": ["W 0.0000 1.8204 3.0808", "W 1.5765 0.9102 9.2423", "S 0.0000 1.8204 7.6779", "S 1.5765 0.9102 4.6451", "S 1.5765 0.9102 1.5164", "S 0.0000 1.8204 10.8066"], "static_permittivity_in_r2SCAN_xx_yy_zz": [13.4, 13.4, 5.8], "supercells": {"small": {"atoms": 72, "nearest_image_Å": 10.9}, "main": {"atoms": 120, "nearest_image_Å": 12.6, "matrix": [[0, -4, 0], [1, 0, 1], [-5, -3, 0]], "k_point": [0.23, 0.27, 0.25]}, "large": {"atoms": 240, "nearest_image_Å": 17.6}}}, "notes_on_the_results": {"notes_with_values_in_HSE06_unless_they_name_another_method": ["v_W(-2) has another spin within 0.1 eV, so its spin is undecided.", "v_W(-3) fits a point charge poorly, so its correction may be off by 0.2 eV, by a rough estimate."]}, "run_times": ["search of many r²SCAN relaxations, four at a time, in the small cell, 9 runs (71 atoms): 488 to 2,296 s each on 16 vCPUs (AMD EPYC).", "r²SCAN relaxation, in the main cell, 29 runs: 48 to 252 s each on 8 vCPUs (AMD EPYC).", "HSE06 band edges, in the primitive cell (6 atoms): 13 s on 32 vCPUs (AMD EPYC).", "r²SCAN band edges, in the primitive cell, 2 runs (6 atoms): 6 to 11 s each on 32 vCPUs (AMD EPYC).", "HSE06 relaxation, in the main cell, 15 runs: 6 to 26 s each on one H100.", "r²SCAN relaxation, in the large cell, 6 runs: 4 to 10 s each on one H100."]}